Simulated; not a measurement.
{"formula": "AgPdGaO4", "space_group": "Imma", "property": "orbital make-up of the electronic states", "method": {"name": "r²SCAN, with Löwdin's projections of the states", "program": "our DFT code", "known_error": "In our tests on 61 crystals, our DFT code and VASP agreed within 0.05 eV on a centre and 1 point on a share nine times in ten, but another choice of orbitals often changes a share by 10 to 60% of itself, and typically moves a centre by 0.1 eV, or by 0.3 for an early metal's d and 0.7 for a metal's p."}, "notes": ["Our DFT code projects the states on free atoms' orbitals, made orthogonal by Löwdin's method, and our own script averages over energy, so counts and shares are approximate.", "A shell's centre is the mean energy of the middle 80% of its filled states, over all its element's atoms, and its marks are the means around their 10% and 90% points. Its count includes its share of the bonds, so a formally empty shell has one too.", "What a shell has below the lowest energy that is counted, as in the 2s bands of N, O and F, is left out, so its count can be short.", "Energies are from the valence-band top, and states are counted down to −12 eV, or −17 for Ga 4s. A shell may have gaps between its marks, so its centre is a mean and needn't be a level. Weight in a distant band can pull a mark far out, and the centre too.", "The shares of the highest filled and the lowest empty state are means over any states that are degenerate with them. Those within 0.3 eV can differ, since a flatter band nearby can outweigh that state.", "The rest of the states lies in shells that aren't named, such as most elements' outer s, or in no orbital, as between the atoms. Most metals' empty p shells aren't projected on, so their neighbours' counts and shares take in part of that weight.", "The remaining notes are on the crystal's structure and ground state.", "r²SCAN puts Cu's and Ag's filled d levels too high, so such a compound's gap is typically 0.8 to 1.5 eV too narrow, and can close."], "structure": {"cell": {"a": 6.026, "b": 6.33, "c": 8.724}, "sites": [["Ag", "4e", 0, 0.25, 0.6406], ["Pd", "4a", 0, 0, 0], ["Ga", "4c", 0.25, 0.25, 0.25], ["O", "8h", 0, 0.0462, 0.2313], ["O", "8i", 0.2132, 0.25, 0.0183]], "relaxed_in": "r²SCAN", "starting_structure": "a calculated one from the Alexandria database"}, "values": {"filled_shells": {"Ag 4d": {"electrons_per_atom": 9.7, "centre_eV": -1.92, "lower_mark_eV": -4.3, "upper_mark_eV": -0.5}, "Pd 4d": {"electrons_per_atom": 8.0, "centre_eV": -4.09, "lower_mark_eV": -6.8, "upper_mark_eV": -1.8}, "Ga 4s": {"electrons_per_atom": 0.5, "centre_eV": -6.38, "lower_mark_eV": -7.6, "upper_mark_eV": -2.7}, "Ga 4p": {"electrons_per_atom": 0.7, "centre_eV": -4.84, "lower_mark_eV": -6.8, "upper_mark_eV": -1.8}, "O 2p": {"electrons_per_atom": 4.9, "centre_eV": -4.04, "lower_mark_eV": -6.7, "upper_mark_eV": -1.1}}, "shares_within_0.3_eV_of_the_valence_band_top_percent": {"Ag 4d": 46, "O 2p": 45, "Pd 4d": 6, "the rest": 3}, "shares_within_0.3_eV_of_the_conduction_band_bottom_percent": {"Pd 4d": 43, "O 2p": 36, "Ag 4d": 6, "Ga 4p": 4, "the rest": 11}, "shares_of_the_highest_filled_state_percent": {"Ag 4d": 46, "O 2p": 45, "Pd 4d": 5, "the rest": 2}, "shares_of_the_lowest_empty_state_percent": {"Pd 4d": 43, "O 2p": 22, "Ga 4p": 10, "Ag 4d": 9, "the rest": 16}}, "ground_state": {"method": "r²SCAN", "program": "our DFT code", "energy_above_hull_meV_per_atom": 46, "magnetic_order": "none"}, "run_times": {"this_property": ["Our DFT code, r²SCAN single point with density of states (14 atoms, 6×6×6 k-mesh, 11×11×11 k-mesh for the density of states): 19 s on 16 vCPUs (AMD EPYC)."]}}